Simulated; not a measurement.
{"formula": "BaPdTe", "space_group": "P6_3/mmc", "property": "Bader charges", "method": {"name": "r²SCAN+rVV10, with Bader's analysis of the density", "program": "our DFT code", "known_error": "In our tests on over 100 crystals, our DFT code's and VASP's mean charges of an element differed by 0.01 e in the median, and by about 0.3 e at most, in perchlorates, where our DFT code's match a calculation with all the electrons."}, "notes": ["A Bader charge is not an oxidation state: in a salt it's usually smaller, and in an alloy it also counts how the atoms share the space.", "Our own script averages the atoms' charges, and gives any maximum of the density on a bond between two like atoms of a non-metal or metalloid to those atoms.", "The values leave out spin–orbit coupling.", "The remaining notes are on the crystal's structure and ground state.", "Without spin–orbit coupling, a narrow gap in r²SCAN+rVV10 of a compound of Sb, Te, Hg or Tl can be too wide as well as too narrow."], "structure": {"cell": {"a": 4.705, "c": 9.022}, "sites": [["Ba", "2a", 0, 0, 0], ["Pd", "2c", "1/3", "2/3", 0.25], ["Te", "2d", "1/3", "2/3", 0.75]], "relaxed_in": "r²SCAN+rVV10", "starting_structure": "a calculated one from the Alexandria database"}, "values": {"mean_charges_e": {"Ba": 1.34, "Pd": -0.56, "Te": -0.78}, "mean_basin_volumes_Å3": {"Ba": 26.6, "Pd": 25.6, "Te": 34.3}}, "ground_state": {"method": "r²SCAN+rVV10", "program": "our DFT code", "energy_above_hull_meV_per_atom": 48, "magnetic_order": "none"}, "run_times": {"this_property": ["Our DFT code, r²SCAN+rVV10 single point with Bader charges (6 atoms, 256 k-points): 12 s on 4 vCPUs (AMD EPYC)."]}}